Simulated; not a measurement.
{"series": "Ions by the loss of OH from SnMe₃₋ₙ(OH)ₙ, in the gas", "what_changes": "the number of Me ligands that OH replaces, n", "about": "These values are gathered from the members' own records, and the series may have further members that aren't given here. A pair of members is compared in the methods that have both. The methods disagree on it if two put it in opposite orders, each by more than any stated margin, and it's otherwise too close to tell if one is within that margin. Signs are counted likewise. A percentage is null where the mean size is within the margin. Agreement between methods doesn't show that they're right.", "quantities": [{"quantity": "the threshold at 0 K of dissociative attachment, with the electron on what is lost, in eV", "methods_and_checks": ["A threshold is the least energy that an electron has to bring for the parts at rest, with no barrier or resonance calculated, and a negative one means that the step gives out energy. Single points in PySCF, in a triple-zeta basis with diffuse functions (quadruple zeta for CCSD(T)), on ωB97X-D3(BJ) structures, with a shared spin–orbit shift and, unless the value is vertical, zero-point energy. A member may never have been made. Each ion has the lowest form that any start reached. Other isomers weren't searched for, and may lie lower. Thresholds of attachment aren't checked against measurements."], "members": [{"member": "e⁻ + SnMe2(OH) → SnMe2 + OH⁻", "ωB97M-V": 1.11, "PBE0-D3(BJ)": 1.23, "r²SCAN-D4": 1.31, "B2GP-PLYP-D3(BJ)": 1.05, "CCSD(T)": 1.05}, {"member": "e⁻ + SnMe(OH)2 → SnMe(OH) + OH⁻", "ωB97M-V": 0.7, "PBE0-D3(BJ)": 0.83, "r²SCAN-D4": 0.9, "B2GP-PLYP-D3(BJ)": 0.63, "CCSD(T)": 0.63}, {"member": "e⁻ + Sn(OH)3 → Sn(OH)2 + OH⁻", "ωB97M-V": 0.06, "PBE0-D3(BJ)": 0.2, "r²SCAN-D4": 0.26, "B2GP-PLYP-D3(BJ)": -0.04, "CCSD(T)": -0.01}], "agreement": {"margin": 0.05, "all methods": {"on_each_member's_sign": {"agree": 2, "disagree": 0, "too_close_to_tell": 1}, "on_each_pair's_order": {"agree": 3, "disagree": 0}}, "PBE0-D3(BJ) against ωB97M-V": {"on_each_member's_sign": {"agree": 3, "disagree": 0}, "on_each_pair's_order": {"agree": 3, "disagree": 0}, "mean_difference": 0.13, "mean_absolute_difference_as_percent_of_the_mean_size": 20.9, "mean_absolute_difference_in_changes_between_members_as_percent_of_their_mean_size": 1.9}, "r²SCAN-D4 against ωB97M-V": {"on_each_member's_sign": {"agree": 3, "disagree": 0}, "on_each_pair's_order": {"agree": 3, "disagree": 0}, "mean_difference": 0.2, "mean_absolute_difference_as_percent_of_the_mean_size": 32.1, "mean_absolute_difference_in_changes_between_members_as_percent_of_their_mean_size": 0.0}, "B2GP-PLYP-D3(BJ) against ωB97M-V": {"on_each_member's_sign": {"agree": 2, "disagree": 0, "too_close_to_tell": 1}, "on_each_pair's_order": {"agree": 3, "disagree": 0}, "mean_difference": -0.0767, "mean_absolute_difference_as_percent_of_the_mean_size": 12.3, "mean_absolute_difference_in_changes_between_members_as_percent_of_their_mean_size": 3.8}, "CCSD(T) against ωB97M-V": {"on_each_member's_sign": {"agree": 2, "disagree": 0, "too_close_to_tell": 1}, "on_each_pair's_order": {"agree": 3, "disagree": 0}, "mean_difference": -0.0667, "mean_absolute_difference_as_percent_of_the_mean_size": 10.7, "mean_absolute_difference_in_changes_between_members_as_percent_of_their_mean_size": 1.0}}}, {"quantity": "the threshold at 0 K of dissociative ionisation, in eV", "methods_and_checks": ["A threshold is the least energy that an electron has to bring for the parts at rest, with no barrier or resonance calculated, and a negative one means that the step gives out energy. Single points in PySCF, in a triple-zeta basis with diffuse functions (quadruple zeta for CCSD(T)), on ωB97X-D3(BJ) structures, with a shared spin–orbit shift and, unless the value is vertical, zero-point energy. A member may never have been made. Each ion has the lowest form that any start reached. Other isomers weren't searched for, and may lie lower. The check that follows covers only the members that are marked as within it. On 16 measured thresholds of dissociative ionisation (of halomethanes, three hydrides and three carbonyls), ωB97M-V is off by a mean of 0.25 eV (2.1%), which passes the limit of 3% that was set beforehand, as do its trends."], "members": [{"member": "e⁻ + SnMe2(OH) → SnMe2⁺ + OH + 2 e⁻", "ωB97M-V": 10.47, "PBE0-D3(BJ)": 10.37, "r²SCAN-D4": 10.48, "B2GP-PLYP-D3(BJ)": 10.45, "CCSD(T)": 10.59}, {"member": "e⁻ + SnMe(OH)2 → SnMe(OH)⁺ + OH + 2 e⁻", "ωB97M-V": 10.64, "PBE0-D3(BJ)": 10.52, "r²SCAN-D4": 10.59, "B2GP-PLYP-D3(BJ)": 10.57, "CCSD(T)": 10.72}, {"member": "e⁻ + Sn(OH)3 → Sn(OH)2⁺ + OH + 2 e⁻", "ωB97M-V": 11.24, "PBE0-D3(BJ)": 11.1, "r²SCAN-D4": 11.14, "B2GP-PLYP-D3(BJ)": 11.2, "CCSD(T)": 11.34}], "agreement": {"margin": 0.05, "all methods": {"on_each_member's_sign": {"agree": 3, "disagree": 0}, "on_each_pair's_order": {"agree": 3, "disagree": 0}}, "PBE0-D3(BJ) against ωB97M-V": {"on_each_member's_sign": {"agree": 3, "disagree": 0}, "on_each_pair's_order": {"agree": 3, "disagree": 0}, "mean_difference": -0.12, "mean_absolute_difference_as_percent_of_the_mean_size": 1.1, "mean_absolute_difference_in_changes_between_members_as_percent_of_their_mean_size": 5.2}, "r²SCAN-D4 against ωB97M-V": {"on_each_member's_sign": {"agree": 3, "disagree": 0}, "on_each_pair's_order": {"agree": 3, "disagree": 0}, "mean_difference": -0.0467, "mean_absolute_difference_as_percent_of_the_mean_size": 0.5, "mean_absolute_difference_in_changes_between_members_as_percent_of_their_mean_size": 14.3}, "B2GP-PLYP-D3(BJ) against ωB97M-V": {"on_each_member's_sign": {"agree": 3, "disagree": 0}, "on_each_pair's_order": {"agree": 3, "disagree": 0}, "mean_difference": -0.0433, "mean_absolute_difference_as_percent_of_the_mean_size": 0.4, "mean_absolute_difference_in_changes_between_members_as_percent_of_their_mean_size": 6.5}, "CCSD(T) against ωB97M-V": {"on_each_member's_sign": {"agree": 3, "disagree": 0}, "on_each_pair's_order": {"agree": 3, "disagree": 0}, "mean_difference": 0.1, "mean_absolute_difference_as_percent_of_the_mean_size": 0.9, "mean_absolute_difference_in_changes_between_members_as_percent_of_their_mean_size": 5.2}}}, {"quantity": "the threshold at 0 K of dissociative attachment, with the electron on what remains, in eV", "methods_and_checks": ["A threshold is the least energy that an electron has to bring for the parts at rest, with no barrier or resonance calculated, and a negative one means that the step gives out energy. Single points in PySCF, in a triple-zeta basis with diffuse functions (quadruple zeta for CCSD(T)), on ωB97X-D3(BJ) structures, with a shared spin–orbit shift and, unless the value is vertical, zero-point energy. A member may never have been made. Each ion has the lowest form that any start reached. Other isomers weren't searched for, and may lie lower. Thresholds of attachment aren't checked against measurements."], "members": [{"member": "e⁻ + SnMe2(OH) → SnMe2⁻ + OH", "ωB97M-V": 2.1, "PBE0-D3(BJ)": 2.02, "r²SCAN-D4": 2.04, "B2GP-PLYP-D3(BJ)": 2.08, "CCSD(T)": 2.07}, {"member": "e⁻ + SnMe(OH)2 → SnMe(OH)⁻ + OH", "ωB97M-V": 1.82, "PBE0-D3(BJ)": 1.75, "r²SCAN-D4": 1.8, "B2GP-PLYP-D3(BJ)": 1.8, "CCSD(T)": 1.8}, {"member": "e⁻ + Sn(OH)3 → Sn(OH)2⁻ + OH", "ωB97M-V": 1.25, "PBE0-D3(BJ)": 1.21, "r²SCAN-D4": 1.27, "B2GP-PLYP-D3(BJ)": 1.22, "CCSD(T)": 1.25}], "agreement": {"margin": 0.05, "all methods": {"on_each_member's_sign": {"agree": 3, "disagree": 0}, "on_each_pair's_order": {"agree": 3, "disagree": 0}}, "PBE0-D3(BJ) against ωB97M-V": {"on_each_member's_sign": {"agree": 3, "disagree": 0}, "on_each_pair's_order": {"agree": 3, "disagree": 0}, "mean_difference": -0.0633, "mean_absolute_difference_as_percent_of_the_mean_size": 3.7, "mean_absolute_difference_in_changes_between_members_as_percent_of_their_mean_size": 4.7}, "r²SCAN-D4 against ωB97M-V": {"on_each_member's_sign": {"agree": 3, "disagree": 0}, "on_each_pair's_order": {"agree": 3, "disagree": 0}, "mean_difference": -0.02, "mean_absolute_difference_as_percent_of_the_mean_size": 1.9, "mean_absolute_difference_in_changes_between_members_as_percent_of_their_mean_size": 9.4}, "B2GP-PLYP-D3(BJ) against ωB97M-V": {"on_each_member's_sign": {"agree": 3, "disagree": 0}, "on_each_pair's_order": {"agree": 3, "disagree": 0}, "mean_difference": -0.0233, "mean_absolute_difference_as_percent_of_the_mean_size": 1.4, "mean_absolute_difference_in_changes_between_members_as_percent_of_their_mean_size": 1.2}, "CCSD(T) against ωB97M-V": {"on_each_member's_sign": {"agree": 3, "disagree": 0}, "on_each_pair's_order": {"agree": 3, "disagree": 0}, "mean_difference": -0.0167, "mean_absolute_difference_as_percent_of_the_mean_size": 1.0, "mean_absolute_difference_in_changes_between_members_as_percent_of_their_mean_size": 3.5}}}]}